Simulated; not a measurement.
{"step": "CH3C(C)O* → CH2C(C)O* + H*", "face": "Mo(321)", "about": "Part of a network of reactions for the thermal atomic layer deposition of Mo on itself. The slab was cut from the crystal at rev-vdW-DF2's lattice (a = 3.149 Å), and is 8.2 Å thick, with its lowest 45% of atoms held. It has narrow (110) terraces, between close-packed steps. In rev-vdW-DF2's tests of this slab with Cl, CO and an adatom, a finer k-mesh than the energies' moved an energy of adsorption by up to 0.02 eV (0.9%), a wider cell (where the site was the same) by 0.010 eV (0.5%), and more held layers by 0.007 eV (0.4%), where the percentages are of those energies' mean size.", "method": "Plane-wave PAW DFT in our DFT code. rev-vdW-DF2 made the structures and vibrations, from starts that learned potentials proposed, and r²SCAN+rVV10, optB88-vdW and RPBE are single points on those structures. optB88-vdW is close kin to rev-vdW-DF2, so their agreement shows little, and RPBE has no dispersion, so it binds large fragments too weakly. A star marks what is adsorbed. Each fragment is alone in its cell on a clean face, where a film that grows is crowded and rough. Energies are electronic, with no zero-point energy unless they say so. The slab is Mo66, with its lowest 30 atoms held, in a cell of 1.11 nm² by 25 Å, with a dipole correction. Its k-mesh is 2×2 shifted for structures and 3×3 for energies, which are extrapolated from a Gaussian smearing of 0.2 eV. Each energy had a search for lower electronic states. rev-vdW-DF2's also tested for a magnet, and the other methods have spin only where it found one. Wavenumbers are with the slab held still, so by the reduced mass the stretch of a bond to one of its atoms is too low, by up to about half where that atom is much the lighter. Reactants and products are each at their lowest found, and apart, from runs that aren't among those timed here. Atoms count as bonded within 1.22 times the sum of their covalent radii plus 0.1 Å, and hollows of different stacking aren't told apart.", "search": "The learned potential PET-MAD began 18 scans and 40 guesses with the bonds half made, and refined the lowest, which it also tried at 24 other places. Another learned potential climbed from 32 copies of the lowest tops. DFT tried 3 of the lowest paths, and a lower one may exist. Moves between sites and conformers are taken to be faster than the step. One calculator jumped between all these structures, which is the likely cause of any warning on its trajectory's energy.", "known_errors": ["Against 15 barriers of small molecules on Ru, Rh, Ir and NiAl, derived from measurements (three are those of functionals that match molecular beams, one of them RPBE), the mean absolute error was 0.41 eV (46% of the mean size) in rev-vdW-DF2, 0.50 (55%) in r²SCAN+rVV10, 0.35 (39%) in optB88-vdW and 0.16 (18%) in RPBE. On average rev-vdW-DF2 put the 7 from the gas 0.56 eV (77%) too low, the 5 splittings on the surface 0.29 eV (31%) too low and the 3 recombinations 0.28 eV (22%) too high. In rev-vdW-DF2, 29 differences between them of over 0.2 eV (0.87 on average) were 58% off, and 86% had the right sign. So rev-vdW-DF2 missed our pass mark (0.2 eV and 25%, with differences under 50% off and 85% right in sign). RPBE met it. Trends between faces are barely tested. No measured case had a halogen, a precursor or a large ligand, or was on Mo or a silicide.", "A random 162 steps were searched again on PET-MAD alone, about three times as hard and from another seed. In rev-vdW-DF2 its top was over 0.1 eV lower (about 14% of a typical barrier) in 24, and that much higher in 11. Only 10 of the lower ones were converged saddles that lead to the products, and those were at most 0.5 eV lower.", "As a test of the program alone, VASP made r²SCAN+rVV10 single points on the same structures for 1099 steps of smaller fragments without spin. Its barriers differed from our DFT code's by a mean 0.004 eV (0.6% of their mean size), and by at most 0.03."], "outcome": "The top is a saddle that was converged on DFT's forces, with a negative curvature along its mode. DFT relaxations from its two sides gave the structures before and after it. Those could stop at 0.05 eV/Å, so either may be a shelf and no true minimum.", "top_above_the_reactants_eV": {"rev-vdW-DF2": 0.61, "r²SCAN+rVV10": 0.61, "optB88-vdW": 0.66, "RPBE": 0.7, "range": "0.09 eV, 14% of their mean size (0.05 eV without RPBE)"}, "reaction_energy_eV": {"rev-vdW-DF2": -0.16, "r²SCAN+rVV10": -0.22, "optB88-vdW": -0.14, "RPBE": 0.05, "range": "0.27 eV, 189% of their mean size (0.08 eV without RPBE)", "signs": "differ, but only by RPBE's"}, "rates": {"about": "By transition-state theory, at kT/h over the highest in free energy of the top and the two sides, with no tunnelling, diffusion or count of equivalent paths. Where two fragments meet, a constant is per site, and is to be multiplied by both coverages. The adsorbate's atoms vibrate harmonically on a rigid slab, with imaginary modes and those under 50 cm⁻¹ raised to that, which understates the entropy of what is loosely bound.", "°C": [200, 300, 400], "forward": {"rev-vdW-DF2_zero_point_change_to_the_top_eV": -0.14, "rev-vdW-DF2_prefactor_over_the_top_at_300_°C_per_s": "3.7e+12", "log10_rate_constant_per_s": {"rev-vdW-DF2": [7.5, 8.4, 9.0], "r²SCAN+rVV10": [7.5, 8.4, 9.1], "optB88-vdW": [7.0, 8.0, 8.7], "RPBE": [6.5, 7.6, 8.4], "range": [1.0, 0.8, 0.7], "range_without_RPBE": [0.5, 0.4, 0.4]}}, "backward": {"rev-vdW-DF2_zero_point_change_to_the_top_eV": 0.0, "rev-vdW-DF2_prefactor_over_the_top_at_300_°C_per_s": "1.5e+13", "log10_rate_constant_per_s": {"rev-vdW-DF2": [5.0, 6.4, 7.5], "r²SCAN+rVV10": [4.3, 5.9, 7.0], "optB88-vdW": [4.7, 6.2, 7.3], "RPBE": [6.1, 7.4, 8.3], "range": [1.8, 1.5, 1.3], "range_without_RPBE": [0.7, 0.5, 0.5]}}}, "in_rev-vdW-DF2": {"apart": {"CH3C(C)O*": "C to 4 Mo; C to 1 Mo; O to 2 Mo", "CH2C(C)O*": "C to 3 Mo; C to 2 Mo; C to 1 Mo; O to 2 Mo", "H*": "H to 2 Mo"}, "along_the_path": {"before": {"eV_against_the_top_on_the_structures_mesh": -0.63, "parting_C3–H6_Å": 1.1, "bonded": "C to 4 Mo; C to 1 Mo; O to 2 Mo"}, "top": {"eV_against_the_top_on_the_structures_mesh": 0.0, "parting_C3–H6_Å": 1.46, "bonded": "C to 4 Mo; C to 1 Mo (×2); H to 1 Mo; O to 1 Mo"}, "after": {"eV_against_the_top_on_the_structures_mesh": -0.67, "parting_C3–H6_Å": 2.97, "bonded": "C to 4 Mo; C to 1 Mo (×2); H to 3 Mo; O to 1 Mo"}}, "at_the_top": {"bonds_to_the_slab_Å": {"C1–Mo(s)": [2.13, 2.14, 2.41, 2.46], "C2–Mo(s)": [2.24], "C3–Mo(s)": [2.44], "H6–Mo(s)": [1.87], "O7–Mo(s)": [1.99]}, "own_bonds_Å": {"C1–C2": 1.46, "C2–C3": 1.44, "C3–H4": 1.09, "C3–H5": 1.09, "C2–O7": 1.37}, "bader_charge_e": -1.63, "bader_charges_e": {"C1": -0.85, "C2": 0.42, "C3": -0.09, "H4": 0.07, "H5": 0.07, "H6": -0.17, "O7": -1.07}, "work_function_eV": {"clean": 4.45, "with_it": 4.28}, "d_band_centre_of_the_bonded_atoms_when_clean_eV": -0.19, "largest_move_of_a_slab_atom_Å": 0.26, "wavenumbers_cm-1": "879i 113 165 236 310 339 385 467 516 574 634 871 935 1035 1099 1187 1264 1395 1566 3019 3106", "structure_Å": "C1 0.00 0.00 0.22; C2 -0.67 -0.48 1.42; C3 -0.11 -1.51 2.26; H4 -0.68 -1.75 3.17; H5 0.98 -1.49 2.39; H6 -0.10 -2.84 1.65; O7 -1.97 -0.12 1.65; Mo(s) 0.86 -1.54 -1.42; Mo(s) -1.22 0.34 -1.51; Mo(s) 1.73 0.87 -0.67; Mo(s) -0.97 -2.26 0.10; Mo(s) -3.26 -0.34 0.15"}}, "run_times": ["a search for a fragment's poses with the learned potential PET-MAD (73 atoms): 438 s on 16 vCPUs (AMD EPYC).", "a search for a step's saddles with the learned potential PET-MAD (73 atoms): 944 s on 16 vCPUs (Intel Xeon).", "rev-vdW-DF2 search for a saddle and its ends in our DFT code, with the learned potential PET-MAD choosing the steps (73 atoms): 855 s on 16 vCPUs (AMD EPYC).", "rev-vdW-DF2 relaxation of a slab in our DFT code (66 atoms): 29 s on 16 vCPUs (AMD EPYC).", "rev-vdW-DF2 single point on a slab in our DFT code, with a search for lower electronic states, 3 runs (66 to 73 atoms): 16 to 396 s each on 16 vCPUs (AMD EPYC).", "r²SCAN+rVV10 single point on a slab in our DFT code, with a search for lower electronic states, 2 runs (66 to 73 atoms): 117 to 494 s each on 16 vCPUs (AMD EPYC, Intel Xeon).", "optB88-vdW single point on a slab in our DFT code, with a search for lower electronic states, 2 runs (66 to 73 atoms): 36 to 60 s each on 16 vCPUs (AMD EPYC).", "RPBE single point on a slab in our DFT code, with a search for lower electronic states, 2 runs (66 to 73 atoms): 34 to 51 s each on 16 vCPUs (AMD EPYC).", "searches for saddles and their ends with a learned potential, and not DFT (73 atoms): 16 s on one shared H100.", "rev-vdW-DF2 force constants of an adsorbate by finite differences in our DFT code, 2 runs (73 atoms): 250 to 442 s each on 16 vCPUs (AMD EPYC)."]}